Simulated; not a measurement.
{"formula": "Sb2O2(SO4)", "space_group": "P2_12_12", "property": "spin–orbit splittings at the band edges", "method": {"name": "r²SCAN with spin–orbit coupling", "program": "dft", "known_error": "In our tests on 11 semiconductors with no atom heavier than tellurium, r²SCAN's split-off energies were typically 5% under the measured ones (in Carrier and Wei, arXiv:cond-mat/0403409), while its gaps are usually too narrow, and its spin splittings have had only one test against measurement (Sakano et al., arXiv:1205.3005)."}, "notes": ["The bands, and so the gap, were made self-consistent with spin–orbit coupling, with no atom moved.", "Coordinates of k are in the reciprocal axes of the conventional cell.", "The remaining notes are on the crystal's structure and ground state.", "The gap in r²SCAN+rVV10 is typically 20 to 30% too narrow, by our tests.", "With spin–orbit coupling a gap in r²SCAN+rVV10 is usually too narrow, so it needn't be nearer the real one than the gap without."], "values": {"r²SCAN_gap_without_the_coupling_eV": 4.49, "r²SCAN_gap_with_the_coupling_eV": 4.37, "valence_top_at": "near k = (0.15, 0, 0.5)", "conduction_bottom_at": "near k = (0.29, 0, 0.26)", "valence_spin_splitting_meV": 19, "conduction_spin_splitting_meV": 130}, "structure": {"cell": {"a": 4.993, "b": 10.84, "c": 4.956}, "sites": [["Sb", "4c", 0.1338, 0.3143, 0.2059], ["S", "2a", 0, 0, 0.191], ["O", "4c", 0.0074, 0.7497, 0.8648], ["O", "4c", 0.0432, 0.1089, 0.3636], ["O", "4c", 0.239, 0.9824, 0.0154]], "relaxed_in": "r²SCAN+rVV10", "starting_structure": "a guess, made by putting other elements into another crystal's structure, and relaxing or resizing it with learned potentials"}, "ground_state": {"method": "r²SCAN+rVV10", "program": "dft", "energy_above_hull_meV_per_atom": 0, "magnetic_order": "none"}, "notes_on_the_results": {"notes": ["Without the coupling, neither edge is a threefold level that lies clear of the other bands, so no split-off energy is given.", "Spins at the valence edge: the band's two branches lie 19 meV apart. The edge lies 0.183 Å⁻¹ from the zone-boundary point k = (0, 0, 0.5), where time reversal makes them meet, and 65 meV higher than the band there. That is more than the splitting, so the edge has been moved by something else, and no Rashba coefficient describes it. Close to that point the band's branches part by 2αk, with α of 0.41 eV Å along [1 0 0] and next to nothing across it, which doesn't count as the edge's.", "Spins at the conduction edge: the band's two branches lie 128 meV apart. The edge is a valley away from the k-points at which time reversal makes them meet, so it has no Rashba coefficient. Of such points the band comes nearest to the edge at Γ, 122 meV higher, near which its branches part by 2αk, with α of 0.20 eV Å along [0 0 1] and next to nothing across it."]}, "run_times": {"this_property": ["r²SCAN single point, 2 runs (18 atoms): 13 s (48 k-points) and 18 s (168 k-points) on 4 vCPUs.", "r²SCAN single point with band energies, 2 runs (18 atoms, 48 k-points): 15 s (bands at 47 k-points) and 18 s (bands at 77 k-points) on 16 vCPUs (AMD EPYC).", "r²SCAN single point with band energies (18 atoms, 48 k-points, bands at 21 k-points): 46 s on 4 vCPUs (AMD EPYC).", "r²SCAN+SOC single point with band energies (18 atoms, 48 k-points, with a search for the band edges): 9.0 min on 16 vCPUs (AMD EPYC).", "Together these used 2.6 vCPU-hours."]}}